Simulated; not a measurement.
{"material": "PdTe on GaN(000-1)", "family": "contacts to nitride semiconductors", "design": {"semiconductor": "GaN", "face": "(000-1)", "contact": "PdTe"}, "name": "PdTe on GaN(000-1)", "semiconductor": "GaN", "semiconductor_face": "(000-1)", "contact": "PdTe", "contact_structure": "relaxed from COD 1538227", "contact_space_group": "P6_3/mmc", "spin": "none, so any magnetic order is left out", "terminating_element": null, "segregated_element": null, "method": "Periodic cells of alternating semiconductor and contact, each with two interfaces and its own orientation of the contact, which takes the strain. The learned potential PET-MAD chose each cell's endings and arrangement. Our DFT code then relaxed all but the semiconductor's middle in r²SCAN (PAW, 480 eV). A barrier joins r²SCAN's Fermi level to the bulk's HSE06 band edges through the electrostatic potential in that middle, with spin–orbit coupling in the valence edge. It is the named face's, and the interface energy is the mean of that face's and the opposite one's. The interface energy is against the bulk semiconductor and the strained contact, whose strain energy is the learned potential's, at the chemical potentials given, which are in the middle of any range that is left free, and against the pure element for any added atoms. That with no reservoir has each cell at the potentials that favour it least, of those that the two crystals allow. A relaxation has settled once its forces are under 0.12 eV/Å and the next step promises under 0.03 eV, or once they are under 0.35 eV/Å and two steps have gained under 0.03 eV.", "check_against_measurements": {"summary": "This method failed its comparison with measurements on such contacts. Against published electron barriers of 13 contacts on GaN and AlN, it was 1.16 eV off (root mean square), though studies of n-type and p-type layers differ by more than that among themselves. Within one study, the difference between two contacts was 1.00 eV off, which is worse than the 0.42 eV of predicting none. AlGaN₂, BN, most compounds and interface energies are unchecked. That comparison came before the search was made to favour stoichiometric faces, and a rerun of most of its cases was still worse than predicting none. The calculated gaps of GaN and AlN are 3.15 and 5.61 eV, against a measured 3.43 (Liu et al., MRS Proceedings) and 6.02 (Physical Review B 82, 075208, 2010). So these values are this method's, and aren't known to be a real contact's.", "properties": {}}, "notes": ["with one cell, the barrier is that of the arrangement found, and another search could give a different one", "on this polar face the barrier is rough, as the potential's slope in the semiconductor's middle is followed in a straight line to the face", "every interface is clean and at 0 K; the search lets the outer 3 to 4 Å of each crystal mix, which for a reactive metal can take up most or all of the contact, as that may be only 11 Å thick", "the search is short and can miss the lowest arrangement, and the barriers have no image lowering or band bending", "the k-mesh is shifted to leave out the zone's centre, so states at a band's very edge aren't sampled; a negative barrier means that the Fermi level lies in the band, and its size is rough", "VASP supplied the band edges' small steps from the k-mesh to the true extrema, and the spin–orbit shift", "in choosing the cells, any more or less N than a stoichiometric face has was priced at whichever end of the semiconductor's range of chemical potentials favours it least", "the search could add or remove outer atoms, so the element that meets the contact needn't be the one that usually ends this face"], "electron_barrier_eV": 1.89, "hole_barrier_eV": 1.26, "hse06_band_gap_eV": 3.15, "interface_energy_J_per_m2": 1.48, "interface_energy_with_no_reservoir_J_per_m2": 1.53, "values_are": "means over the cells", "cells_without_a_result": 0, "barrier_standard_error_eV": 0.27, "barrier_standard_error_is": "from the 0.27 eV by which such a contact's cells usually scatter", "chemical_potentials_against_the_elements_eV": {"Ga": -0.65, "N": -0.65, "Pd": -0.36, "Te": -0.36}, "cells": [{"contact_face": "(0001)", "contact_strains_percent": [0.9, 0.9], "area_angstrom2": 61.6, "formula": "Ga63N63Pd19Te20", "electron_barrier_eV": 1.89, "hole_barrier_eV": 1.26, "interface_energy_J_per_m2": 1.48, "rough_electron_barrier_at_the_opposite_face_eV": 0.53, "k_mesh": [4, 4, 1], "largest_force_eV_per_angstrom": 0.084, "relaxation_settled": true, "thickest_mixed_layer_angstrom": 0.0, "contact_atoms": 39, "contact_atoms_over_3.6_angstrom_from_the_semiconductors": 27, "structure_from_the_learned_potential": {"lattice_angstrom": [[6.377, 5.523, 0.0], [-7.971, 2.761, 0.0], [-2.395, -1.136, 37.734]], "species": ["Pd", "Pd", "Pd", "Pd", "Te", "Pd", "Te", "Te", "Te", "Pd", "Ga", "Ga", "Ga", "Ga", "Ga", "Ga", "Ga", "N", "N", "N", "N", "N", "N", "N", "Ga", "Ga", "Ga", "Ga", "Ga", "Ga", "Ga", "N", "N", "N", "N", "N", "N", "N", "Ga", "Ga", "Ga", "Ga", "Ga", "Ga", "Ga", "N", "N", "N", "N", "N", "N", "N", "Ga", "Ga", "Ga", "Ga", "Ga", "Ga", "Ga", "N", "N", "N", "N", "N", "N", "N", "Ga", "Ga", "Ga", "Ga", "Ga", "Ga", "Ga", "N", "N", "N", "N", "N", "N", "N", "Ga", "Ga", "Ga", "Ga", "Ga", "Ga", "Ga", "N", "N", "N", "N", "N", "N", "N", "Ga", "Ga", "Ga", "Ga", "Ga", "Ga", "Ga", "N", "N", "N", "N", "N", "N", "N", "Ga", "Ga", "Ga", "Ga", "Ga", "Ga", "Ga", "N", "N", "N", "N", "N", "N", "N", "Ga", "Ga", "Ga", "Ga", "Ga", "Ga", "Ga", "N", "N", "N", "N", "N", "N", "N", "Pd", "Te", "Te", "Te", "Te", "Pd", "Pd", "Pd", "Pd", "Te", "Te", "Te", "Te", "Pd", "Pd", "Pd", "Pd", "Te", "Te", "Te", "Te", "Pd", "Pd", "Pd", "Pd", "Te", "Te", "Te", "Te"], "cartesian_positions_angstrom": [[2.395, 3.82, -14.991], [-0.798, 1.398, -14.902], [-1.612, 5.235, -14.9], [3.207, 5.934, -13.305], [-2.196, 2.975, -13.277], [-1.136, 7.84, -13.251], [1.54, 1.961, -13.257], [0.532, 5.665, -13.225], [-3.342, 6.528, -13.178], [-4.789, 2.651, -13.146], [3.193, 5.559, -10.8], [-1.557, 8.245, -10.789], [-4.786, 2.757, -10.669], [-1.6, 2.766, -10.663], [1.585, 2.727, -10.64], [0.027, 5.514, -10.619], [-3.21, 5.555, -10.617], [-1.56, 0.906, -10.115], [3.151, 3.71, -10.07], [0.0, 3.664, -10.064], [-3.198, 3.704, -10.056], [-1.582, 6.423, -10.044], [1.618, 6.448, -10.029], [-6.378, 3.656, -10.027], [-1.585, 0.906, -8.122], [3.175, 3.693, -8.082], [1.61, 6.442, -8.07], [-6.38, 3.666, -8.069], [-1.589, 6.443, -8.07], [-0.003, 3.673, -8.07], [-3.196, 3.685, -8.069], [-1.6, 2.749, -7.486], [-3.196, 5.528, -7.476], [0.006, 5.516, -7.47], [1.592, 2.754, -7.47], [3.201, 5.524, -7.469], [-0.005, -0.005, -7.463], [-4.782, 2.759, -7.456], [-4.782, 2.76, -5.492], [-3.189, 5.524, -5.501], [-1.596, 2.756, -5.507], [0.002, 5.52, -5.498], [-0.003, 0.0, -5.498], [1.595, 2.76, -5.498], [3.195, 5.523, -5.501], [-6.378, 3.68, -4.878], [3.188, 3.682, -4.88], [-3.186, 3.682, -4.882], [-1.594, 6.441, -4.88], [-1.594, 0.921, -4.876], [-0.003, 3.677, -4.882], [1.596, 6.44, -4.879], [-6.377, 3.682, -2.917], [3.188, 3.682, -2.917], [-3.188, 3.682, -2.917], [-1.594, 6.443, -2.917], [-1.594, 0.92, -2.917], [0.0, 3.682, -2.917], [1.594, 6.443, -2.917], [-4.783, 2.761, -2.277], [-3.188, 5.522, -2.277], [-1.594, 2.761, -2.277], [0.0, 5.522, -2.277], [0.0, 0.0, -2.277], [1.594, 2.761, -2.277], [3.188, 5.522, -2.277], [-4.783, 2.761, -0.32], [-3.188, 5.522, -0.32], [-1.594, 2.761, -0.32], [0.0, 5.522, -0.32], [0.0, 0.0, -0.32], [1.594, 2.761, -0.32], [3.188, 5.522, -0.32], [-6.377, 3.682, 0.32], [3.188, 3.682, 0.32], [-3.188, 3.682, 0.32], [-1.594, 6.443, 0.32], [-1.594, 0.92, 0.32], [0.0, 3.682, 0.32], [1.594, 6.443, 0.32], [-6.377, 3.682, 2.277], [3.188, 3.682, 2.277], [-3.188, 3.682, 2.277], [-1.594, 6.443, 2.277], [-1.594, 0.92, 2.277], [0.0, 3.682, 2.277], [1.594, 6.443, 2.277], [-4.783, 2.761, 2.917], [-3.188, 5.522, 2.917], [-1.594, 2.761, 2.917], [0.0, 5.522, 2.917], [0.0, 0.0, 2.917], [1.594, 2.761, 2.917], [3.188, 5.522, 2.917], [-4.778, 2.764, 4.872], [-3.187, 5.527, 4.875], [-1.595, 2.764, 4.874], [0.002, 5.524, 4.874], [-0.001, -0.0, 4.872], [1.594, 2.767, 4.871], [3.19, 5.525, 4.865], [-6.377, 3.684, 5.495], [3.186, 3.692, 5.51], [-3.189, 3.686, 5.503], [-1.592, 6.445, 5.503], [-1.6, 0.917, 5.511], [-0.001, 3.682, 5.503], [1.603, 6.443, 5.51], [-6.376, 3.686, 7.446], [-1.597, 0.922, 7.466], [1.599, 6.444, 7.466], [3.189, 3.69, 7.466], [-0.002, 3.688, 7.466], [-3.185, 3.686, 7.466], [-1.595, 6.443, 7.466], [-0.003, 0.01, 8.074], [1.601, 2.765, 8.076], [-4.787, 2.758, 8.074], [-1.593, 2.747, 8.078], [-3.204, 5.534, 8.078], [0.015, 5.536, 8.079], [3.189, 5.526, 8.179], [1.506, 2.753, 10.026], [-4.749, 2.85, 10.024], [-1.537, 8.219, 10.025], [-1.584, 2.821, 10.056], [-3.146, 5.492, 10.057], [-0.049, 5.512, 10.058], [3.19, 5.528, 10.14], [-3.166, 3.682, 10.605], [-0.009, 3.71, 10.61], [-1.609, 6.43, 10.606], [-6.376, 3.687, 10.626], [-1.549, 0.921, 10.731], [3.163, 3.651, 10.732], [1.579, 6.489, 10.733], [-6.376, 3.682, 12.809], [-1.06, 0.712, 12.792], [2.741, 3.327, 12.794], [1.533, 7.023, 12.798], [-1.578, 4.605, 12.92], [-3.857, 4.257, 14.222], [-0.736, 6.739, 14.236], [-0.153, 2.805, 14.234], [3.201, 5.512, 14.292], [-6.374, 3.678, 15.557], [-3.07, 6.48, 15.729], [0.78, 4.975, 15.748], [-2.463, 2.374, 15.762], [-0.055, 2.743, 17.125], [-3.979, 4.195, 17.126], [3.194, 5.573, 17.124], [-0.766, 6.893, 17.196], [2.384, 3.267, 18.463], [-1.582, 4.656, 18.69], [-0.777, 0.451, 18.598], [-4.8, 1.889, 18.607], [0.089, 2.808, 19.953], [-4.027, 4.26, 19.982], [3.159, 5.519, 19.992], [-0.816, 6.9, 20.158], [-6.354, 3.688, 21.298], [-2.377, 2.397, 21.302], [-3.269, 6.541, 21.46], [0.823, 5.058, 21.472]]}, "structure_relaxed_in_r2scan": {"lattice_angstrom": [[6.377, 5.523, 0.0], [-7.971, 2.761, 0.0], [-2.376, -1.158, 37.72]], "species": ["Pd", "Pd", "Pd", "Pd", "Te", "Pd", "Te", "Te", "Te", "Pd", "Ga", "Ga", "Ga", "Ga", "Ga", "Ga", "Ga", "N", "N", "N", "N", "N", "N", "N", "Ga", "Ga", "Ga", "Ga", "Ga", "Ga", "Ga", "N", "N", "N", "N", "N", "N", "N", "Ga", "Ga", "Ga", "Ga", "Ga", "Ga", "Ga", "N", "N", "N", "N", "N", "N", "N", "Ga", "Ga", "Ga", "Ga", "Ga", "Ga", "Ga", "N", "N", "N", "N", "N", "N", "N", "Ga", "Ga", "Ga", "Ga", "Ga", "Ga", "Ga", "N", "N", "N", "N", "N", "N", "N", "Ga", "Ga", "Ga", "Ga", "Ga", "Ga", "Ga", "N", "N", "N", "N", "N", "N", "N", "Ga", "Ga", "Ga", "Ga", "Ga", "Ga", "Ga", "N", "N", "N", "N", "N", "N", "N", "Ga", "Ga", "Ga", "Ga", "Ga", "Ga", "Ga", "N", "N", "N", "N", "N", "N", "N", "Ga", "Ga", "Ga", "Ga", "Ga", "Ga", "Ga", "N", "N", "N", "N", "N", "N", "N", "Pd", "Te", "Te", "Te", "Te", "Pd", "Pd", "Pd", "Pd", "Te", "Te", "Te", "Te", "Pd", "Pd", "Pd", "Pd", "Te", "Te", "Te", "Te", "Pd", "Pd", "Pd", "Pd", "Te", "Te", "Te", "Te"], "cartesian_positions_angstrom": [[2.44, 3.832, -14.989], [-0.841, 1.402, -14.902], [-1.639, 5.243, -14.885], [3.192, 5.968, -13.284], [-2.209, 3.028, -13.291], [-1.1, 7.847, -13.247], [1.526, 2.0, -13.281], [0.537, 5.673, -13.26], [-3.325, 6.588, -13.126], [-4.793, 2.679, -13.158], [3.196, 5.546, -10.8], [-1.561, 8.237, -10.791], [-4.786, 2.755, -10.693], [-1.601, 2.772, -10.69], [1.586, 2.721, -10.668], [0.031, 5.515, -10.652], [-3.209, 5.554, -10.636], [-1.56, 0.913, -10.115], [3.148, 3.701, -10.056], [0.002, 3.665, -10.066], [-3.201, 3.702, -10.057], [-1.578, 6.417, -10.037], [1.62, 6.446, -10.033], [-6.38, 3.652, -10.031], [-1.583, 0.91, -8.132], [3.173, 3.69, -8.09], [1.61, 6.442, -8.082], [-6.381, 3.666, -8.08], [-1.587, 6.439, -8.079], [-0.001, 3.673, -8.087], [-3.197, 3.685, -8.083], [-1.6, 2.752, -7.482], [-3.195, 5.527, -7.469], [0.009, 5.514, -7.464], [1.59, 2.753, -7.463], [3.204, 5.525, -7.467], [-0.005, -0.006, -7.461], [-4.781, 2.758, -7.454], [-4.782, 2.759, -5.496], [-3.19, 5.522, -5.504], [-1.595, 2.756, -5.511], [0.003, 5.518, -5.501], [-0.003, -0.001, -5.501], [1.594, 2.758, -5.501], [3.195, 5.523, -5.505], [-6.378, 3.679, -4.876], [3.188, 3.682, -4.878], [-3.186, 3.681, -4.88], [-1.594, 6.44, -4.879], [-1.593, 0.921, -4.876], [-0.002, 3.677, -4.88], [1.597, 6.439, -4.878], [-6.377, 3.682, -2.917], [3.188, 3.682, -2.917], [-3.188, 3.682, -2.917], [-1.594, 6.443, -2.917], [-1.594, 0.92, -2.917], [0.0, 3.682, -2.917], [1.594, 6.443, -2.917], [-4.783, 2.761, -2.277], [-3.188, 5.522, -2.277], [-1.594, 2.761, -2.277], [0.0, 5.522, -2.277], [0.0, 0.0, -2.277], [1.594, 2.761, -2.277], [3.188, 5.522, -2.277], [-4.783, 2.761, -0.32], [-3.188, 5.522, -0.32], [-1.594, 2.761, -0.32], [0.0, 5.522, -0.32], [0.0, 0.0, -0.32], [1.594, 2.761, -0.32], [3.188, 5.522, -0.32], [-6.377, 3.682, 0.32], [3.188, 3.682, 0.32], [-3.188, 3.682, 0.32], [-1.594, 6.443, 0.32], [-1.594, 0.92, 0.32], [0.0, 3.682, 0.32], [1.594, 6.443, 0.32], [-6.377, 3.682, 2.277], [3.188, 3.682, 2.277], [-3.188, 3.682, 2.277], [-1.594, 6.443, 2.277], [-1.594, 0.92, 2.277], [0.0, 3.682, 2.277], [1.594, 6.443, 2.277], [-4.783, 2.761, 2.917], [-3.188, 5.522, 2.917], [-1.594, 2.761, 2.917], [0.0, 5.522, 2.917], [0.0, 0.0, 2.917], [1.594, 2.761, 2.917], [3.188, 5.522, 2.917], [-4.778, 2.76, 4.875], [-3.188, 5.524, 4.878], [-1.595, 2.761, 4.878], [0.002, 5.522, 4.878], [-0.003, -0.003, 4.876], [1.593, 2.765, 4.876], [3.189, 5.523, 4.868], [-6.376, 3.681, 5.493], [3.188, 3.691, 5.51], [-3.188, 3.684, 5.506], [-1.593, 6.442, 5.506], [-1.6, 0.915, 5.512], [-0.002, 3.681, 5.506], [1.603, 6.44, 5.512], [-6.376, 3.679, 7.444], [-1.6, 0.919, 7.47], [1.598, 6.439, 7.47], [3.191, 3.688, 7.467], [-0.004, 3.685, 7.47], [-3.183, 3.683, 7.47], [-1.596, 6.438, 7.469], [-0.003, 0.004, 8.073], [1.602, 2.759, 8.064], [-4.784, 2.756, 8.074], [-1.594, 2.745, 8.088], [-3.204, 5.53, 8.088], [0.013, 5.532, 8.086], [3.188, 5.522, 8.183], [1.504, 2.746, 10.009], [-4.745, 2.843, 10.025], [-1.54, 8.21, 10.023], [-1.581, 2.811, 10.072], [-3.157, 5.487, 10.069], [-0.049, 5.502, 10.068], [3.186, 5.522, 10.143], [-3.162, 3.68, 10.63], [-0.004, 3.699, 10.612], [-1.611, 6.419, 10.625], [-6.376, 3.68, 10.61], [-1.547, 0.908, 10.744], [3.15, 3.644, 10.745], [1.576, 6.488, 10.742], [-6.387, 3.682, 12.757], [-1.072, 0.685, 12.794], [2.658, 3.362, 12.785], [1.525, 7.005, 12.794], [-1.64, 4.645, 12.958], [-3.937, 4.336, 14.243], [-0.744, 6.769, 14.273], [-0.172, 2.804, 14.184], [3.187, 5.506, 14.28], [-6.366, 3.694, 15.527], [-3.044, 6.554, 15.762], [0.79, 4.938, 15.72], [-2.489, 2.43, 15.738], [-0.045, 2.717, 17.097], [-3.95, 4.238, 17.136], [3.231, 5.622, 17.118], [-0.724, 6.88, 17.231], [2.375, 3.281, 18.408], [-1.57, 4.641, 18.663], [-0.762, 0.445, 18.567], [-4.751, 1.905, 18.553], [0.089, 2.782, 19.913], [-4.028, 4.262, 19.971], [3.198, 5.533, 19.952], [-0.797, 6.861, 20.168], [-6.354, 3.677, 21.255], [-2.339, 2.396, 21.27], [-3.275, 6.529, 21.416], [0.865, 5.04, 21.423]]}}], "run_times": ["structure search with the learned potential PET-MAD (165 atoms): 680 s on 16 vCPUs (Intel Xeon).", "r²SCAN relaxation in our DFT code (165 atoms): 277 s on 16 vCPUs (Intel Xeon).", "r²SCAN single point in our DFT code (165 atoms): 1,624 s on 16 vCPUs (Intel Xeon)."]}